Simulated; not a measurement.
{"material": "amorphous Mo₅₈N₃₃Ti₉", "nominal_atomic_percent": {"Mo": 58.0, "N": 33.0, "Ti": 9.0}, "how_its_cells_were_made": "The learned potential PET-MAD-S 1.6 cooled 6 melts of about 100 atoms (starting temperature 3100 to 3500 K) at 68 to 77 K/ps, with its pressure corrected to DFT's, to 45% of their starting temperature, and then to 300 K in a few ps. VASP, in r²SCAN at one k-point, without spin, then relaxed each glass's atoms and volume at 0 K. Springs keep nitrogen atoms from pairing while a cell is hot, so a real melt might lose that nitrogen as gas. So fast a quench leaves more disorder than a real glass has, and the composition may really crystallise or unmix.", "cell": "Number 1 of 6. One cell's values scatter about the glass's.", "atoms_in_the_cell": {"Mo": 57, "N": 32, "Ti": 9}, "structure": {"method": "A learned potential's quench, relaxed in r²SCAN by VASP.", "cubic_cell_side_angstrom": 10.779, "positions_angstrom": {"Mo": [[8.69, 3.72, 10.16], [0.77, 5.23, 1.14], [1.04, 8.66, 8.77], [5.03, 4.57, 3.0], [5.7, 7.72, 6.18], [4.36, 0.03, 2.25], [3.62, 1.26, 10.57], [3.76, 10.1, 5.4], [9.89, 9.85, 0.5], [9.34, 10.61, 6.42], [10.62, 3.81, 3.27], [5.18, 8.19, 1.85], [0.07, 0.2, 4.01], [1.31, 4.18, 8.11], [10.2, 1.69, 8.2], [6.21, 5.27, 0.32], [2.97, 9.2, 0.2], [2.25, 9.05, 3.18], [6.53, 4.96, 6.19], [8.61, 8.05, 6.48], [10.01, 6.97, 10.33], [3.99, 4.34, 9.98], [1.58, 0.5, 1.74], [0.84, 8.11, 1.2], [10.52, 6.31, 7.8], [2.55, 1.8, 4.02], [3.85, 9.56, 8.17], [5.23, 5.93, 8.14], [0.89, 5.22, 5.64], [2.94, 7.07, 7.2], [6.29, 3.42, 8.56], [2.05, 6.26, 9.79], [10.76, 2.27, 5.84], [3.27, 6.45, 1.66], [6.65, 10.32, 6.45], [1.27, 0.2, 9.75], [0.35, 2.77, 10.42], [7.82, 6.09, 8.75], [2.38, 4.56, 3.54], [8.08, 0.75, 4.1], [2.45, 1.92, 8.01], [4.71, 7.36, 10.27], [5.2, 1.69, 4.85], [1.04, 8.19, 5.77], [7.53, 7.93, 0.4], [2.83, 3.46, 1.31], [0.53, 6.75, 3.34], [6.14, 9.61, 4.01], [6.53, 8.41, 8.44], [9.2, 4.09, 7.42], [7.62, 2.19, 6.43], [4.91, 1.31, 7.35], [9.12, 9.02, 8.87], [1.36, 10.73, 6.8], [5.52, 10.03, 10.4], [6.57, 2.7, 0.98], [9.0, 5.6, 1.84]], "N": [[9.81, 2.03, 3.91], [1.25, 3.35, 4.72], [4.21, 9.19, 3.55], [7.16, 8.58, 2.44], [7.32, 2.27, 9.97], [4.9, 3.77, 1.11], [10.31, 6.89, 5.86], [8.23, 5.92, 10.7], [1.64, 9.93, 4.9], [3.13, 5.18, 8.22], [7.67, 1.83, 2.34], [7.3, 6.78, 5.33], [4.49, 6.04, 6.07], [9.25, 10.53, 2.45], [8.22, 3.96, 5.59], [8.04, 9.64, 5.02], [10.53, 9.22, 7.27], [9.97, 3.74, 1.22], [7.06, 4.7, 2.2], [4.94, 6.52, 3.13], [5.75, 10.49, 8.38], [4.31, 2.44, 9.08], [3.98, 3.4, 4.31], [0.04, 0.9, 0.45], [5.58, 3.11, 6.48], [3.01, 7.99, 9.18], [3.18, 1.22, 6.02], [9.23, 6.88, 3.35], [7.78, 9.9, 10.39], [5.59, 0.92, 0.77], [1.79, 4.22, 10.41], [3.21, 1.65, 2.01]], "Ti": [[7.23, 10.61, 1.62], [7.62, 0.66, 8.92], [7.02, 6.63, 3.27], [3.49, 6.84, 4.44], [3.76, 4.17, 6.24], [8.95, 8.82, 3.38], [9.64, 1.72, 1.86], [7.79, 3.46, 3.65], [9.02, 5.67, 4.97]]}}, "density": {"method": "The volume that VASP's r²SCAN gave after the learned potential's quench.", "known_error": "Against 31 measured amorphous metals it was 3% high on average, and its root-mean-square error in a change was 9%.", "g_per_cm3": 8.42}, "resistivity": {"method": "Calculated by the Kubo–Greenwood formula, in r²SCAN without spin, by our plane-wave PAW DFT code, at 500 eV on a shifted 3×3×3 mesh. The formula's delta function is broadened to a half-width of 0.1 eV at 1/e of its height. The conductivity is averaged over the axes. The structure is VASP's relaxed one, with no thermal motion, so the temperature enters only by the Fermi function. Spin–orbit coupling, localisation beyond the cell, and a real sample's impurities, voids and surfaces are left out.", "known_error": "It narrowly missed our bar on 93 measured amorphous metals with under 40% of Mn, Fe and Co. It was about 10% low on average, and the root-mean-square error of the logarithm was 26% (32% among films), against 53% for one constant. By a split made afterwards, the 71 that are based on transition metals give 21% against 28%, with 83% of clearly different pairs in the right order, where our bar is 85%. All ten that measure over 300 µΩ cm came out at 0.4 to 0.7 of that. Only one of the 93 held nitrogen, and none was a boride or phosphide of an early transition metal.", "cautions": ["Some of these results are doubtful; see the notes after them."], "at_300_k_microohm_cm": 191.0, "at_other_broadenings_microohm_cm": {"0.05 eV": 198.0, "0.2 eV": 179.0, "0.4 eV": 164.0}, "notes_on_the_results": {"cautions": ["In this cell, the program found no broadening at which the conductivity is level at 300 K.", "Among the checked alloys that were calculated at 100 to 200 µΩ cm, one constant did as well as this method (22%), so a small difference from another such alloy may not be real."]}}, "density_of_states": {"method": "Our sums over the same levels, in r²SCAN without spin, by our plane-wave PAW DFT code, each broadened by exp(−x²/s²) with s = 0.15 eV, and counting both spins.", "known_error": "It wasn't checked against measurements. A measured Sommerfeld coefficient is larger than the bare one, by the electrons' coupling to vibrations and spins.", "at_the_fermi_level_per_ev_and_atom": 0.52}, "run_times": ["r²SCAN ground state and Kubo–Greenwood sums in our DFT code (98 atoms): 181 s on 16 vCPUs (AMD EPYC)."]}